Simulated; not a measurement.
{"formula": "BaCe(PO4)2", "space_group": "C2", "property": "effective masses", "method": {"name": "r²SCAN without spin–orbit coupling or phonons, as the bare bands' conductivity masses, averaged over each edge's carriers at 300 K", "program": "The DFT code and BoltzTraP2 26.3.1"}, "notes": ["A carrier's mass is the harmonic mean over directions.", "The distance to the next band is the least at one k-point, among the states within 0.1 eV of the edge.", "Values are capped at 50 mₑ. A heavier mass is only rough, and the interpolation's noise can make it far too light.", "Coordinates of k are in the reciprocal axes of the conventional cell.", "The remaining notes are on the crystal's structure and ground state.", "The gap in r²SCAN is typically 20 to 30% too narrow, by our tests."], "caution": "Some of these results are doubtful; see the notes after them.", "values": {"electron_mass_mₑ": "over 50", "electron_masses_by_direction_mₑ": {"along a": "over 50", "along b": "over 50", "normal to the ab plane": "over 50"}, "electron_density_of_states_mass_mₑ": "over 50", "conduction_bottom_at": "Γ", "distance_to_the_next_conduction_band_eV": 0.05, "hole_mass_mₑ": 4.0, "hole_masses_by_direction_mₑ": {"at 8° from [10−1]": 3.1, "along b": 3.4, "at 13° from [101]": 7.8}, "hole_density_of_states_mass_mₑ": 5.4, "effective_density_of_valence_states_at_300_K_per_cm3": 3.2e+20, "valence_top_at": "zone-boundary point k = (1, 0, 0)", "distance_to_the_next_valence_band_eV": 0.06}, "structure": {"cell": {"a": 7.848, "b": 5.114, "c": 8.514, "beta": 92.97}, "sites": [["Ba", "2a", 0, 0, 0], ["Ce", "2b", 0, 0.0455, 0.5], ["P", "4c", 0.1091, 0.4838, 0.2708], ["O", "4c", 0.0496, 0.304, 0.7181], ["O", "4c", 0.0596, 0.7714, 0.299], ["O", "4c", 0.1801, 0.4546, 0.1098], ["O", "4c", 0.2272, 0.3864, 0.4109]], "relaxed_in": "r²SCAN", "starting_structure": "a calculated one from the Alexandria database"}, "ground_state": {"method": "r²SCAN", "program": "dft", "energy_above_hull_meV_per_atom": 23, "magnetic_order": "none"}, "notes_on_the_results": {"notes": ["Electrons, whose edge lies at Γ: 230 mₑ along a, 360 along b and 30000 normal to the ab plane, with a harmonic mean of 420. Their density-of-states mass, with all bands and valleys, is 51 mₑ. At the edge's own wavevector, the next band lies 0.09 eV higher. Among the states within 0.1 eV of the edge, that vertical distance falls to about 0.05 eV.", "With spin–orbit coupling the conduction bottom is at a point near k = (0.37, 0.01, −0.38), so the electrons' masses may differ from these.", "The gap of these bands, 1.66 eV, is well under HSE06's with spin–orbit coupling, 2.90, so their edges may be other states than the real ones, or have other shapes.", "The conduction band may be cerium's 4f, which r²SCAN misplaces.", "The remaining notes are on the crystal's structure and ground state.", "The crystal lies 23 meV per atom above another structure of this formula, one built by analogy with a form of BaThP₂O₈, in space group C2/c."], "on_the_method": {"known_error": "We have no test on bands as narrow as its electrons' and holes', whose masses depend strongly on the functional, and whose real carriers often hop as small polarons."}}, "run_times": {"this_property": ["r²SCAN single point with band energies, 5 runs (12 atoms, 64 k-points): from 13 s (bands at 95 k-points) to 28 s (bands at 296 k-points) on 16 vCPUs (Intel Xeon), summing to 99 s.", "r²SCAN single point with band energies (12 atoms, 64 k-points, bands at 1 k-point): 13 s on 4 vCPUs (Intel Xeon).", "BoltzTraP2, band interpolation and Boltzmann transport (12 atoms, 11 bands, 451 irreducible k-points): 10 s on 4 vCPUs (Intel Xeon).", "Together these used 28 vCPU-minutes."]}}